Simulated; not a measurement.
{"formula": "ZnCrAs2O7", "space_group": "P2_1/c", "property": "relaxed structure and formation energy", "method": {"name": "r²SCAN+U (U = 1 eV on Cr)", "program": "dft", "known_error": "On oxides and halides with a U in our tests, it missed measured formation enthalpies by 0.03 eV per atom and volumes by 1% on average. Its competing phases and elements may have used any of our builds. Put on one zero, their energies agreed within 0.13 meV per atom in nine of ten, but about one magnetic run in fifty ended in another state."}, "notes": ["The hull is built from a list of measured and predicted phases of these elements, in the same method. Most of those were relaxed by a learned potential and then loosely by DFT, which in a few left the potential's cell as it was.", "The energies of the metals with a U, and of O₂, F₂ and Cl₂, each have a shift that is fitted to measured formation enthalpies.", "A label such as As1 counts that element's sites, in the structure's order.", "The formation energy is relative to hcp Zn, Cr's fitted energy, black As (not its usual form) and O₂'s fitted energy.", "In our tests on oxides, the gap in r²SCAN with a U missed measured ones by 0.5 eV on average, and was about as often too wide as too narrow.", "r²SCAN+U can choose the wrong magnetic order, or give one to a crystal that really has none."], "caution": "Some of these results are doubtful; see the notes after them.", "structure": {"cell": {"a": 7.229, "b": 8.554, "c": 9.603, "beta": 113.38}, "sites": [["Zn", "4e", 0.2326, 0.0648, 0.1108], ["Cr", "4e", 0.2884, 0.061, 0.6549], ["As", "4e", 0.0454, 0.7328, 0.7336], ["As", "4e", 0.463, 0.7313, 0.0321], ["O", "4e", 0.0118, 0.5897, 0.6064], ["O", "4e", 0.1463, 0.2442, 0.7085], ["O", "4e", 0.0995, 0.5964, 0.18], ["O", "4e", 0.239, 0.6593, 0.8953], ["O", "4e", 0.3714, 0.2431, 0.5511], ["O", "4e", 0.4336, 0.5982, 0.604], ["O", "4e", 0.4902, 0.0825, 0.3443]], "relaxed_in": "r²SCAN+U (U = 1 eV on Cr)", "before_relaxation": {"source": "a calculated one from the Materials Project", "space_group": "P2_1/c", "cell": {"a": 7.36, "b": 8.656, "c": 9.794, "beta": 112.88}, "sites": [["Zn", "4e", 0.2301, 0.0703, 0.1037], ["Cr", "4e", 0.2995, 0.0562, 0.6671], ["As", "4e", 0.0646, 0.7256, 0.7506], ["As", "4e", 0.4692, 0.728, 0.0371], ["O", "4e", 0.0338, 0.6007, 0.607], ["O", "4e", 0.1362, 0.2359, 0.7012], ["O", "4e", 0.1429, 0.5968, 0.2343], ["O", "4e", 0.2461, 0.6389, 0.9124], ["O", "4e", 0.3646, 0.2345, 0.547], ["O", "4e", 0.4365, 0.5968, 0.6002], ["O", "4e", 0.4775, 0.0872, 0.3297]]}}, "values": {"formation_energy_eV_per_atom": -1.596, "energy_above_hull_meV_per_atom": 123, "band_gap_eV": 0.92, "gap_is_direct": false, "least_direct_gap_eV": 0.99, "density_g_per_cm3": 4.62, "volume_Å3_per_atom": 12.39, "magnetic_order": "antiferromagnetic", "kind_of_order_is_decided_in_this_method": false, "net_moment_μB_per_formula_unit": 0.0, "dimensions_of_bonding": 3, "is_polar": false, "nearest_neighbours_Å": {"As–O": 1.65, "Cr–O": 2.0, "Zn–O": 2.03}, "neighbours": {"Zn": "6 O at 2.03 to 2.28 Å", "Cr": "5 O (4 at 2.00 to 2.06 and 1 at 2.41 Å)", "As1 and As2": "4 O at 1.65 to 1.74 Å [AsO₄ tetrahedron, angles 98 to 114°]", "O1": "1 As at 1.68 Å and 2 Zn at 2.06 and 2.14 Å", "O2, O5 and O7": "1 As at 1.68 to 1.69 Å, 1 Cr at 2.01 to 2.06 Å and 1 Zn at 2.10 to 2.28 Å", "O3": "1 As at 1.65 Å and 1 Cr at 2.00 Å (As–O–Cr 153°)", "O4": "2 As at 1.74 Å (136° apart)", "O6": "1 As at 1.66 Å, 1 Zn at 2.03 Å (As–O–Zn 146°) and 1 Cr at 2.41 Å"}, "shortest_distances_of_other_pairs_Å": {"Zn–Cr": 3.23, "Zn–Zn": 3.37}, "lowest_mixture_of_other_formulas": [{"formula": "CrAsO4", "space_group": "Pbcn", "share_of_atoms": 0.477, "formation_energy_eV_per_atom": -1.836, "structure_is_from": "our own calculations"}, {"formula": "Zn3(AsO4)2", "space_group": "P2_1/c", "share_of_atoms": 0.369, "formation_energy_eV_per_atom": -1.62, "structure_is_from": "the Materials Project"}, {"formula": "As2O3", "space_group": "P2_1/c", "share_of_atoms": 0.114, "formation_energy_eV_per_atom": -1.354, "structure_is_from": "the Materials Project"}, {"formula": "ZnCr2O4", "space_group": "Fd-3m", "share_of_atoms": 0.04, "formation_energy_eV_per_atom": -2.261, "structure_is_from": "the Materials Project"}], "energy_above_that_mixture_meV_per_atom": 123}, "notes_on_the_results": {"notes": ["DFT reaches this structure both by itself and after a learned potential has taken the relaxation's first steps. No distortion of lower symmetry was looked for, except any that an order of spins or orbitals brings, so the crystal may be unstable against one.", "The crystal's relaxation moved far from the starting structure.", "Through its 6 O, Zn shares edges with 1 Zn and 2 Cr, and corners with 6 As. Through its 5 O, Cr shares edges with 2 Zn, and corners with 5 As. Through its 4 O, As1 shares corners with 3 Zn, 2 Cr and 1 As (As–O–As 136°). Through its 4 O, As2 shares corners with 3 Zn, 3 Cr and 1 As (As–O–As 136°).", "No other structure of this formula was found to lie lower.", "The magnetic order is undecided, since the lowest states are too close to rank with confidence.", "The gap depends on the order: in r²SCAN+U and on the same k-points, another state, with a net moment of 4.0 μB per formula unit, has a gap that is 0.06 eV narrower.", "Occupations of the d shells' natural orbitals, out of 1 for each spin, with U = 1 eV on Cr: Cr, majority 0.99, 0.98 × 2, 0.95, 0.21 and minority 0.15, 0.06, 0.05, 0.04 × 2.", "The electrons with a U may settle in several states, and this is the lowest that a search found in this cell.", "The band gap is indirect, from the zone-boundary point k = (0.5, 0.5, 0) to Γ. The least direct gap lies at Γ. Here k is in the reciprocal axes of the conventional cell."]}, "run_times": {"relaxation_and_ground_state": ["The learned potential PET-OMat, first guess at the structure, which DFT may not use (44 atoms): 14 s on 4 vCPUs (AMD EPYC).", "r²SCAN+U single point, 27 runs (spin-polarised): from 11 s (44 atoms, 20 k-points) to 2.0 min (44 atoms, 96 k-points) on 16 vCPUs, summing to 23 min.", "r²SCAN+U search for the lowest filling of the orbitals, 2 runs (44 atoms, 6 k-points, spin-polarised, light settings): 2.2 to 2.3 min each on 4 vCPUs (Intel Xeon).", "r²SCAN+U search for the lowest filling of the orbitals (44 atoms, 6 k-points, spin-polarised, light settings): 16 s on 16 vCPUs (Intel Xeon).", "r²SCAN+U relaxation, 2 runs (44 atoms, spin-polarised, 7 steps): 74 s (20 k-points) and 89 s (36 k-points) on 16 vCPUs (Intel Xeon).", "r²SCAN+U single point with band energies, 2 runs (44 atoms, 72 k-points, spin-polarised): 2.1 min (bands at 37 k-points) and 3.6 min (bands at 155 k-points) on 16 vCPUs (Intel Xeon).", "Together these used 8.6 vCPU-hours."]}}